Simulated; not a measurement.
{"formula": "SrPt2AlSi", "space_group": "P4/nmm", "property": "plasma frequency and Fermi velocity", "method": {"name": "r²SCAN", "program": "The DFT code and BoltzTraP2 26.3.1", "known_error": "In our tests on 28 metals, its plasma frequencies missed the measured ones by 13% in the median and were mostly too high, most of all in the magnets Fe and FeSn, at 1.7 and 2.6 times the measured."}, "notes": ["BoltzTraP2 interpolated the bands from 1768 irreducible k-points. The sums over the Fermi surface are at 300 K, without spin–orbit coupling. The plasma frequency is Drude's, unscreened. All electrons are taken to have one mean free path λ, which isn't calculated. Correlations that make electrons heavier are left out."], "values": {"plasma_frequency_eV": 4.91, "rms_fermi_velocity_1e5_m_per_s": 5.56, "resistivity_times_mean_free_path_1e-16_ohm_m2": 11.9, "lowest_plasma_frequency_eV": 3.81, "highest_plasma_frequency_eV": 5.37, "resistivity_times_mean_free_path_along_best_axis_1e-16_ohm_m2": 9.82, "resistivity_times_mean_free_path_along_worst_axis_1e-16_ohm_m2": 20.3}, "structure": {"origin_choice": 2, "cell": {"a": 4.28, "c": 10.356}, "sites": [["Sr", "2c", 0.25, 0.25, 0.2446], ["Pt", "2a", 0.75, 0.25, 0], ["Pt", "2c", 0.25, 0.25, 0.6378], ["Al", "2b", 0.75, 0.25, 0.5], ["Si", "2c", 0.25, 0.25, 0.8796]], "relaxed_in": "r²SCAN", "starting_structure": "a calculated one from the Open Quantum Materials Database"}, "ground_state": {"method": "r²SCAN", "program": "dft", "energy_above_hull_meV_per_atom": 68, "magnetic_order": "none"}, "notes_on_the_results": {"notes": ["The plasma frequency is 5.37 eV in the ab plane and 3.81 along c, with a root mean square of 4.91. On their own k-mesh, these sums have 0.57 states per eV and atom at the Fermi level.", "The resistivity times λ is 9.82 × 10⁻¹⁶ Ω m² in the ab plane and 20.3 along c, with a harmonic mean of 11.9."]}, "run_times": {"this_property": ["r²SCAN single point with band energies (10 atoms, 256 k-points, bands at 50 k-points): 16 s on 4 vCPUs (AMD EPYC).", "r²SCAN single point with band energies, 9 runs (10 atoms, 256 k-points): from 8 s (bands at 126 k-points) to 23 s (bands at 884 k-points) on 16 vCPUs (AMD EPYC), summing to 2.2 min.", "BoltzTraP2, band interpolation and Boltzmann transport, 5 runs (10 atoms, 8 bands): from 6 s (50 irreducible k-points) to 23 s (1,768 irreducible k-points) on 4 vCPUs (Intel Xeon), summing to 49 s.", "Together these used 39 vCPU-minutes."]}}